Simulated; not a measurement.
{"formula": "Ra2CrNbO6", "space_group": "Fm-3m", "property": "band gap", "method": {"name": "HSE06, without phonons or spin–orbit coupling, but for the values that name the coupling", "program": "dft", "known_error": "In our tests on 44 magnetic insulators of 3d metals, HSE06 missed the measured gap, mostly an edge of absorption, by 0.7 eV on average, and was usually too wide."}, "notes": ["Whether the gap is direct is judged in the zone of the magnetic cell, which is twice as large as the crystal's primitive cell and folds its bands.", "Excitations within a partly filled d shell can absorb light far below this gap.", "That is with the moments along c, and is only an estimate, since a magnet's band edges may be other states in the two methods.", "The remaining notes are on the crystal's structure and ground state.", "Nearly all the compounds of Ra from which the hull is built are copies of like elements' compounds, so a missing competing phase is likelier than usual.", "r²SCAN+U can choose the wrong magnetic order, or give one to a crystal that really has none."], "caution": "The crystal's structure or ground state is in some doubt; see the notes after the results.", "values": {"band_gap_eV": 3.65, "gap_type": "indirect", "least_direct_gap_eV": 3.74, "band_gap_with_spin_orbit_eV": 3.65, "sizes_of_the_largest_moments_within_atomic_spheres_μB": {"Cr": 2.51}}, "structure": {"cell": {"a": 8.171}, "sites": [["Ra", "8c", 0.25, 0.25, 0.25], ["Cr", "4a", 0, 0, 0], ["Nb", "4b", 0.5, 0.5, 0.5], ["O", "24e", 0.2528, 0, 0]], "relaxed_in": "r²SCAN+U (U = 1 eV on Cr)", "starting_structure": "a guess, made by putting other elements into a known structure and scaling its cell"}, "ground_state": {"method": "r²SCAN+U", "program": "dft", "energy_above_hull_meV_per_atom": 26, "band_gap_eV": 2.5, "band_gap_with_spin_orbit_eV": 2.5, "magnetic_order": "antiferromagnetic"}, "notes_on_the_results": {"notes": ["Spin–orbit coupling doesn't change the gap in r²SCAN+U on this structure, and so is taken not to change HSE06's.", "The remaining notes are on the crystal's structure and ground state.", "The crystal lies 26 meV per atom above another structure of this formula, one built by analogy with a form of Ba₂CrNbO₆, in space group P6_3/mmc.", "In rougher runs, whose k-points may differ, another magnetic order lies only 1.4 meV per Cr above the one that is given, and has a gap in r²SCAN+U that is about 0.5 eV wider."]}, "run_times": {"this_property": ["HSE06 single point with band energies (20 atoms, 32 k-points, bands at 1 k-point, spin-polarised): 69 s on 32 vCPUs (Intel Xeon)."]}}